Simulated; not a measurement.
{"formula": "MgMn6Sn6", "space_group": "P6/mmm", "property": "relaxed structure and formation energy", "method": {"name": "r²SCAN", "program": "dft", "known_error": "On magnetic metals in our tests, it missed measured formation enthalpies by 0.08 eV per atom and volumes by 2% on average. Its competing phases and elements may have used any of our builds. Put on one zero, their energies agreed within 0.13 meV per atom in nine of ten, but about one magnetic run in fifty ended in another state."}, "notes": ["A learned potential took the relaxation's first steps, and DFT finished it. No distortion of lower symmetry was looked for, except any that an order of spins or orbitals brings, so the crystal may be unstable against one.", "The values with spin–orbit coupling rest on a further run, with no atom moved and the spins started along c. All the others leave it out.", "The hull is built from a list of measured and predicted phases of these elements, in the same method. Most of those were relaxed by a learned potential and then loosely by DFT, which in a few left the potential's cell as it was.", "In our tests the cohesive energies of 22 transition metals missed by 0.4 eV per atom on average, and a compound carries its elements' errors in proportion.", "The states at the Fermi level are averaged over about 0.1 eV.", "A label such as Sn1 counts that element's sites, in the structure's order.", "Our list of phases has no other structure of this formula, so none was compared.", "The relaxed crystal is itself among the listed phases, one from the Materials Project.", "r²SCAN puts grey tin, the reference for Sn, about 0.1 eV per atom too far below white tin, the metal (against the real difference in Mehl et al., arXiv:2010.07168). So a metal's formation energy can be about 0.1 eV too high for each Sn atom, as our fit to measured intermetallics also finds, with a wide scatter. That changes its energy above the hull only where elemental Sn is a competing phase.", "r²SCAN can give a metal moments that are too large, or that the real one lacks, and can choose the wrong order.", "r²SCAN's large moments on Mn made several metals' volumes over 5% too large in our tests."], "caution": "Some of these results are doubtful; see the notes after them.", "values": {"formation_energy_eV_per_atom": -0.053, "energy_above_hull_meV_per_atom": 25, "cohesive_energy_eV_per_atom": 3.18, "band_gap_eV": 0.0, "states_at_fermi_level_per_eV_per_atom": 0.41, "unenhanced_sommerfeld_coefficient_mJ_per_K2_per_mol_of_atoms": 0.97, "density_g_per_cm3": 7.14, "volume_Å3_per_atom": 19.08, "magnetic_order": "antiferromagnetic", "kind_of_order_is_decided_in_this_method": true, "net_moment_μB_per_formula_unit": 0.0, "formation_energy_with_spin_orbit_eV_per_atom": -0.052, "band_gap_with_spin_orbit_eV": 0.0, "states_at_fermi_level_with_spin_orbit_per_eV_per_atom": 0.41, "dimensions_of_bonding": 3, "is_polar": false, "nearest_neighbours_Å": {"Mn–Sn": 2.78, "Mg–Sn": 2.97}, "neighbours": {"Mg": "8 Sn (2 at 2.97 and 6 at 3.25 Å)", "Mn": "6 Sn (2 at 2.78, 2 at 2.79 and 2 at 2.91 Å) and 4 Mn at 2.82 Å", "Sn1": "6 Mn at 2.78 Å, 3 Mg at 3.25 Å and 3 Sn at 3.25 Å", "Sn2": "6 Mn at 2.79 Å and 9 Sn (3 at 3.25 and 6 at 3.60 Å)", "Sn3": "6 Mn at 2.91 Å, 1 Mg at 2.97 Å and 7 Sn (1 at 3.09 and 6 at 3.60 Å)"}, "shortest_distances_of_other_pairs_Å": {"Mg–Mn": 3.6}, "lowest_mixture_of_other_formulas": [{"formula": "Mn3Sn2", "space_group": "Pnma", "share_of_atoms": 0.641, "formation_energy_eV_per_atom": -0.062, "structure_is_from": "the Materials Project"}, {"formula": "MgMnSn", "space_group": "P4/nmm", "share_of_atoms": 0.231, "formation_energy_eV_per_atom": -0.166, "structure_is_by_analogy": true}, {"formula": "Sn", "share_of_atoms": 0.128}], "energy_above_that_mixture_meV_per_atom": 25}, "structure": {"cell": {"a": 5.631, "c": 9.034}, "sites": [["Mg", "1a", 0, 0, 0], ["Mn", "6i", 0.5, 0, 0.2492], ["Sn", "2c", "1/3", "2/3", 0], ["Sn", "2d", "1/3", "2/3", 0.5], ["Sn", "2e", 0, 0, 0.329]], "relaxed_in": "r²SCAN", "before_relaxation": {"source": "a calculated one from the Materials Project", "space_group": "P6/mmm", "cell": {"a": 5.446, "c": 8.994}, "sites": [["Mg", "1a", 0, 0, 0], ["Mn", "6i", 0.5, 0, 0.2491], ["Sn", "2c", "1/3", "2/3", 0], ["Sn", "2d", "1/3", "2/3", 0.5], ["Sn", "2e", 0, 0, 0.3258]]}}, "notes_on_the_results": {"notes": ["The formation energy is relative to hcp Mg, antiferromagnetic δ-Mn (lower in r²SCAN than its usual form) and grey Sn.", "In its magnetic order, a distortion strains the crystal by up to 0.3% and shifts atoms by up to 0.07 Å, which is averaged out in the structure that is given."]}, "run_times": {"relaxation_and_ground_state": ["The learned potential PET-OMat, first guess at the structure, which DFT may not use (13 atoms): 10 s on 4 vCPUs (AMD EPYC).", "r²SCAN single point, 2 runs (13 atoms, spin-polarised): 10 s (75 k-points) and 32 s (486 k-points) on 4 vCPUs (AMD EPYC 9R45).", "r²SCAN relaxation, 2 runs (13 atoms, spin-polarised): 47 s (245 k-points, 9 steps) and 85 s (486 k-points, 5 steps) on 4 vCPUs (Intel Xeon 6975P-C).", "r²SCAN relaxation (26 atoms, 90 k-points, spin-polarised, 6 steps): 59 s on 16 vCPUs (AMD EPYC).", "r²SCAN single point, 3 runs (13 atoms, spin-polarised, light settings): from 20 s to 31 s (both of those: 196 k-points) on 4 vCPUs (AMD EPYC), summing to 72 s.", "r²SCAN single point, 18 runs (spin-polarised): from 11 s (13 atoms, 196 k-points, light settings) to 85 s (26 atoms, 300 k-points) on 16 vCPUs (AMD EPYC), summing to 7.6 min.", "r²SCAN relaxation, 2 runs (spin-polarised): 27 s (13 atoms, 196 k-points, 6 steps) and 35 s (26 atoms, 80 k-points, 5 steps) on 16 vCPUs (AMD EPYC).", "r²SCAN single point with band energies (26 atoms, 300 k-points, bands at 108 k-points, spin-polarised): 2.6 min on 16 vCPUs (AMD EPYC).", "r²SCAN single point with density of states (26 atoms, 54 k-points, 432-point k-mesh for the density of states, spin-polarised): 73 s on 16 vCPUs (AMD EPYC).", "r²SCAN+SOC single point with density of states (26 atoms, 54 k-points, 432-point k-mesh for the density of states): 3.4 min on 16 vCPUs (AMD EPYC).", "Together these used 4.8 vCPU-hours."]}}